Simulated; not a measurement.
{"formula": "Te2Se", "space_group": "P6_3/mmc", "property": "relaxed structure and formation energy", "method": {"name": "r²SCAN+rVV10", "program": "dft"}, "notes": ["A learned potential took the relaxation's first steps, and DFT finished it. No distortion of lower symmetry was looked for, except any that an order of spins or orbitals brings, so the crystal may be unstable against one.", "The values with spin–orbit coupling rest on a further run, with no atom moved. All the others leave it out.", "The hull is built from a list of measured and predicted phases of these elements, in the same method. Most of those were relaxed by a learned potential and then loosely by DFT, which in a few left the potential's cell as it was.", "The formation energy is relative to trigonal Te and trigonal Se."], "caution": "Some of these results are doubtful; see the notes after them.", "structure": {"cell": {"a": 4.103, "c": 11.698}, "sites": [["Te", "4f", "1/3", "2/3", 0.0802], ["Se", "2b", 0, 0, 0.25]], "relaxed_in": "r²SCAN+rVV10", "before_relaxation": {"source": "a calculated one from the Alexandria database", "space_group": "P6_3/mmc", "cell": {"a": 4.169, "c": 11.658}, "sites": [["Te", "4f", "1/3", "2/3", 0.0803], ["Se", "2b", 0, 0, 0.25]]}}, "values": {"formation_energy_eV_per_atom": 0.102, "energy_above_hull_meV_per_atom": 121, "cohesive_energy_eV_per_atom": 2.47, "band_gap_eV": 0.0, "states_at_fermi_level_per_eV_per_atom": 0.09, "unenhanced_sommerfeld_coefficient_mJ_per_K2_per_mol_of_atoms": 0.21, "density_g_per_cm3": 6.51, "volume_Å3_per_atom": 28.43, "magnetic_order": "none", "formation_energy_with_spin_orbit_eV_per_atom": 0.103, "band_gap_with_spin_orbit_eV": 0.0, "states_at_fermi_level_with_spin_orbit_per_eV_per_atom": 0.12, "dimensions_of_bonding": 3, "is_polar": false, "nearest_neighbours_Å": {"Te–Te": 3.02, "Te–Se": 3.09}, "neighbours": {"Te": "3 Te at 3.02 Å and 3 Se at 3.09 Å", "Se": "6 Te at 3.09 Å"}, "lowest_mixture_of_other_formulas": [{"formula": "TeSe", "space_group": "P1", "share_of_atoms": 0.667, "formation_energy_eV_per_atom": -0.015, "structure_is_from": "the Materials Project"}, {"formula": "Te", "share_of_atoms": 0.333}], "energy_above_that_mixture_meV_per_atom": 111}, "notes_on_the_results": {"notes": ["The states at the Fermi level are averaged over about 0.1 eV. Its bands overlap so little that this average may be what gives it most of them, so they and the Sommerfeld coefficient are only rough.", "The crystal lies 121 meV per atom above another structure of this formula, one from our own calculations in space group C2, whose strongest bonds, judged by their lengths, form chains. That structure has a formation energy of −0.019 eV per atom and 31.6 Å³ per atom, and is listed with 3 atoms in its primitive cell. On its own mesh of k-points, that structure's gap is 0.8 eV in r²SCAN+rVV10 (a full calculation, which looks between those k-points, may find it up to 1 eV narrower, or closed).", "No moments survive from a start with parallel spins.", "It has no gap, as the valence and conduction bands overlap, by at least 0.13 eV.", "With spin–orbit coupling it has no gap, as the valence and conduction bands overlap by at least 0.08 eV. Without it there is none, as they overlap by at least 0.13 eV. The two overlaps come from different k-points, so a change in them needn't all be the coupling's.", "Its bands, in r²SCAN+rVV10, touch or overlap only slightly, and that functional can close a real gap."], "on_the_method": {"known_error": "On compounds with a large volume per atom in our tests, it missed measured formation enthalpies by 0.06 eV per atom and volumes by 1.7% on average. Its competing phases and elements may have used any of our builds. Put on one zero, their energies agreed within 0.13 meV per atom in nine of ten, but about one magnetic run in fifty ended in another state."}}, "run_times": {"relaxation_and_ground_state": ["The learned potential PET-MAD, first guess at the structure, which DFT may not use (6 atoms): 12 s on 4 vCPUs (Intel Xeon).", "r²SCAN+rVV10 single point, 3 runs (6 atoms): from 8 s (243 k-points, light settings) to 12 s (72 k-points, spin-polarised) on 4 vCPUs (Intel Xeon), summing to 30 s.", "r²SCAN+rVV10 relaxation (6 atoms, 324 k-points, 7 steps): 29 s on 4 vCPUs (Intel Xeon).", "r²SCAN+rVV10 relaxation (6 atoms, 720 k-points, 6 steps): 7 s on 16 vCPUs (AMD EPYC).", "r²SCAN+rVV10 single point with band energies, 2 runs (6 atoms, 400 k-points): 5 s (bands at 350 k-points) and 9 s (bands at 128 k-points) on 16 vCPUs.", "r²SCAN+rVV10 single point with band energies, 2 runs (6 atoms, 400 k-points): 13 s (bands at 28 k-points) and 19 s (bands at 63 k-points) on 4 vCPUs (Intel Xeon).", "r²SCAN+rVV10 single point with density of states (6 atoms, 147 k-points, 1,176-point k-mesh for the density of states): 11 s on 4 vCPUs (Intel Xeon).", "r²SCAN+rVV10+SOC single point with density of states (6 atoms, 147 k-points, 1,176-point k-mesh for the density of states): 12 s on 16 vCPUs (Intel Xeon).", "r²SCAN+rVV10+SOC single point with band energies (6 atoms, 147 k-points, bands at 11 k-points): 4 s on 16 vCPUs (AMD EPYC).", "Together these used 17 vCPU-minutes."]}}